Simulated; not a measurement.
{"formula": "Cu2CdGeTe2Se2", "space_group": "Fmm2", "property": "point defect", "of": {"defect": "F on Se's site"}, "method": {"name": "HSE06 supercell at one k-point, with the atoms held where r²SCAN+rVV10 left them after a search in PBEsol, and corrected for its size", "program": "VASP 6.6.1, with our DFT code for the band gap and the permittivities, and pydefect 0.10.1 for the correction", "known_error": "Twenty donors' levels were 0.13 eV from measured ones on average, but the eight deeper than 0.1 eV were 0.3 off and the worst 1.2; those tests had no host whose gap r²SCAN closes."}, "notes": ["Charges from +1 to −1 were calculated, in a supercell of 48 atoms whose images lie 11.0 Å apart. There, at one mean-value k-point, away from Γ, VASP relaxed eleven defect structures with PBEsol, and then, with r²SCAN+rVV10, the best at each charge that the defect held. A relaxation stops, often at its first step in the second functional, once it is predicted to gain under 4 meV more in the first or 8 meV in the second, and that gain is counted. One that runs out of steps may have up to 50 meV left. The size correction (after Kumagai and Oba) uses a static permittivity of 12.8 to 13.6 by axis, from our DFT code's perturbation theory with r²SCAN. That functional gives this crystal a direct gap of only 0.06 eV, so the permittivity is a rough one, from a coarse k-mesh that avoids the points of high symmetry.", "A shallow level's depth isn't the hybrid's own, since the model takes its mass and permittivity from the study in r²SCAN.", "The remaining notes are on the crystal's structure and ground state.", "r²SCAN+rVV10 puts Cu's and Ag's filled d levels too high, so such a compound's gap is typically 0.6 to 1.1 eV too narrow, and can close."], "caution": "Some of these results are doubtful; see the notes after them.", "structure": {"cell": {"a": 8.407, "b": 8.452, "c": 11.439}, "sites": [["Cu", "8b", 0.25, 0.25, 0], ["Cd", "4a", 0, 0, 0.2255], ["Ge", "4a", 0, 0, 0.732], ["Te", "8c", 0, 0.2381, 0.8752], ["Se", "8d", 0.2285, 0, 0.6016]], "relaxed_in": "r²SCAN+rVV10", "starting_structure": "a calculated one from the Open Quantum Materials Database"}, "values": {"host_band_gap_eV": 0.61, "stable_charges": [1, 0], "transition_levels": [{"charges": "+1/0", "above_valence_band_eV": 0.59, "below_conduction_band_eV": 0.02, "kind": "shallow donor"}]}, "ground_state": {"method": "r²SCAN+rVV10", "program": "our DFT code", "energy_above_hull_meV_per_atom": 30, "magnetic_order": "none"}, "notes_on_the_results": {"notes": ["VASP then ran HSE06 on two of the defect's structures and on the perfect cell, with the atoms held. Those are the states that were stable in r²SCAN or might become so, and the hybrid hasn't tested any other charge. The valence-band top is the perfect cell's highest level, moved by r²SCAN's step from its k-point to the true top, and the gap of 0.6 eV is HSE06's by our DFT code. Spin–orbit coupling is left out, and may narrow that gap by up to a few tenths of an eV.", "As the Fermi level rises through the gap, the defect's charge goes from +1 to 0. (+1/0) is shallow: no deeper state of its electron was found, and a hydrogen-like model with a calculated band mass of 0.22 free-electron masses binds it by roughly 0.017 eV. No negative state was found to be stable in the gap (though −1 misses by only 0.01 eV).", "Counting from the valence-band top, the study from r²SCAN+rVV10's energies, in the same gap, has (+1/−1) at 0.43 eV.", "At a charge of +1, it has 1 Ge at 1.79 Å, where Se had 2 Cu at 2.42 Å, 1 Ge at 2.43 Å and 1 Cd at 2.69 Å (of which 2 Cu are now 3.35 to 3.57 Å away and 1 Cd is now 3.68 Å away), and lies 0.8 Å off the site, and 2 Cu atoms have moved 0.7 Å away from the defect's site.", "With so narrow a gap in r²SCAN the bands are far from parabolic, so the band mass is rough, and so is a shallow level's depth. Only the nearest neighbours are listed, so longer bonds may be left out.", "In r²SCAN+rVV10 the crystal's bands meet or nearly do, so its step to the valence-band top is rough."]}, "run_times": {"this_property": ["Our DFT code, r²SCAN single point, 2 runs (8 atoms): 12 s (4×4×4 k-mesh) and 37 s (432 k-points) on 4 vCPUs (AMD EPYC).", "Our DFT code, r²SCAN single point with band energies (8 atoms, 245 k-points, bands at 183 k-points): 16 s on 16 vCPUs (AMD EPYC).", "Our DFT code, r²SCAN single point with band energies, 3 runs (8 atoms): from 17 s (5×5×5 k-mesh, bands at 4 k-points) to 25 s (245 k-points, bands at 4 k-points) on 4 vCPUs (AMD EPYC), summing to 64 s.", "Our DFT code, HSE06 single point with band energies, 2 runs (8 atoms, 75 k-points): 90 s (bands at 4 k-points) and 1.7 min (bands at 3 k-points) on 16 vCPUs (AMD EPYC).", "Our DFT code, HSE06 single point (8 atoms, 75 k-points): 66 s on 16 vCPUs (AMD EPYC).", "Our DFT code, r²SCAN DFPT permittivity and Born charges with their ground state (8 atoms, 45 k-points): 14 min on 4 vCPUs (AMD EPYC).", "Our DFT code, r²SCAN DFPT Γ-point phonons with their ground state (8 atoms, 45 k-points): 14 min on 16 vCPUs (AMD EPYC).", "pydefect, finite-size charge corrections, 12 runs: 2 to 3 s each on 4 vCPUs, summing to 26 s.", "Its runs, timed or not, include those on the perfect crystal, and the semilocal search for the defect's structures."]}}